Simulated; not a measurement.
{"property": "capture of carriers at a defect's level", "host": "monoclinic HfO₂", "formula": "HfO2", "space_group": "P2_1/c", "defect": "Re on a site of Hf", "symbol": "Re_Hf", "level": "(-4/-5)", "series": ["Capture at the levels of Re_Hf in monoclinic HfO₂", "Capture at the (-4/-5) level of Re_Hf in monoclinic HfO₂, alone and with a neighbouring defect", "Capture at the (-4/-5) level of defects on a site of Hf in monoclinic HfO₂", "Capture at the (-4/-5) level of Re on a cation's site, in several hosts"], "method": "Every value is calculated by DFT, and not measured, in our plane-wave PAW DFT code. Each is under its method's name: the screened hybrid HSE06; DD-r²SCAN, which is r²SCAN with a share of 1/ε∞ = 0.22 of unscreened exact exchange; the middle-range hybrid HISS; or plain r²SCAN, whose gap is too narrow. The cell has 144 sites, on r²SCAN's lattice, with one mean-value k-point and smooth cutoffs centred on 510 eV (HSE06 and HISS) and 540 eV (DD-r²SCAN and r²SCAN). Each charge's start came from a search of many sites, shapes and spins in r²SCAN and HSE06. HSE06 relaxed those starts. To find two states that a downhill path joins, one charge's structure is then given the other charge and relaxed. Each method relaxed both states at those spins, and followed each along the line through the minima, with closed shells kept unpolarised. Lower electronic states were searched for at both minima's structures, and not at the other points. The points take a looser SCF tolerance than the default, which moved a test's energy by under 0.2 meV. Where the carrier leaves its orbital on the defect, the difference of the two curves is extended as a straight line. Levels have Kumagai and Oba's correction (Phys. Rev. B 89, 195205), and count from that method's own band edges. The ions beyond the cell are added, as a second vibration that a point charge displaces, to the relaxation energies, Huang–Rhys factors, light, barriers and cross-sections. Cross-sections follow Alkauskas, Yan and Van de Walle (Phys. Rev. B 90, 075202), on each method's anharmonic curves. All take HSE06's electron–phonon coupling with the bands within 26 meV of the edge, uncorrected for the cell's charge, and a point charge's Sommerfeld factor at HSE06's harmonic mean mass. That analysis is by our own code. There is no spin–orbit coupling, dispersion term, vibrational entropy or narrowing of the gap by vibrations.", "lab_check": {"result": "This kind missed most of the marks that were set before it was compared with measurements. Only its levels passed. The figures are HSE06's, mostly for Si, Ge and GaN, and no gate oxide or silicon nitride was checked.", "levels": "Passed in HSE06 and DD-r²SCAN, and missed in the other two. 55 of 57 were found, and missed by 0.13 eV on average (10% of the gap), and by up to 0.67. DD-r²SCAN's missed by 0.13, HISS's by 0.18 and r²SCAN's by 0.28. Differences within a host missed by 0.14 eV, which is 90% of their mean size, though those over 0.2 eV had the right sign in 93% of pairs. The only three in oxides (Ga₂O₃ and ZnO) were all about 0.4 eV too shallow (34 to 71% of their depth). HSE06's gaps of GaN and AlN are 8% too narrow, and the other hybrids' 5 to 16% too wide. Oxides' gaps may be further off.", "relaxation_energies": "Missed. 20 were too large by 0.17 eV on average (53% of the measured mean), as an offset and not a factor, and the other hybrids' were larger still. In GaN about 0.07 eV of that comes from how the measured ones are defined. Changes within a host were good to 28%, and those over 0.1 eV had the right sign in 96% of pairs. Ten phonon energies were 37% too low, largely as they leave out the ions beyond the cell.", "light": "Missed. All 16 energies were too low, by 0.45 eV on average (17%; DD-r²SCAN's missed by 12% and HISS's by 11%) and by up to 1.3 in ZnO, though changes over 0.2 eV within a host all had the right sign. Ten widths in GaN were within 11% on average, but their order was unreliable.", "cross_sections": "Missed badly. 30 of 44 got a value. The 16 that release under three times their relaxation energy were off by a median factor of 10, and by up to 10⁵. The other 14 were off by a median factor of about 6,000, and by up to 10¹⁰ or more, nearly all too low, as were all 7 at attractive centres.", "barriers": "Missed. The cross-sections' own had a value for only 11, which missed by 0.02 eV on average, or as much as their size. Of the 16 classical barriers on the curves, 8 were under 0.1 eV, and the rest were 0.12 to 2.3 eV. So a high barrier or a small cross-section here doesn't show that the real capture is slow."}, "known_error": "A random sample, of 69 levels of 25 defects, was repeated in HSE06 in a cell about twice as large, at one k-point. In gaps over 2 eV the levels moved by 0.3% of the gap on average, the relaxation energies by 1.5% of their mean and the barriers by 5% of theirs. In narrower gaps those were 1.3%, 7% and 27%, the last mostly in a few cases. Cross-sections typically moved under twofold, but at worst by over 10⁵ (in Ge). By the later, fuller set of those repeats, about one in nine distances between the minima, and one in seven Huang–Rhys factors, moved by 10% or more. Searching 26 crossings in all coordinates changed their barriers by about 20% of their mean, and lowered 5 by over 0.1 eV. In a small cell, VASP's HSE06 repeated 172 sums of the two relaxation energies to 0.3% of their mean in the wider gaps, and to 0.5% in the narrower. In one more it ended in another electronic state, and was 55% higher. A barrier that rests on an extended curve is rough. Searching 47 defects again, with three times the random moves, found a state that was over 0.1 eV lower at 5 of their 154 stable charges (3%), all in oxides.", "definitions": "Q is the mass-weighted distance along the straight line from the higher charge's minimum (x = 0) to the lower's (x = 1). A charge's relaxation energy is its energy at the other's structure above its own minimum. Its phonon energy is from the cell's curvature along Q about that minimum, and its Huang–Rhys factor counts the phonons in its relaxation. A barrier on the curves is the least classical energy at which the two states meet, with the carrier at its band's edge. Tunnelling or a crossing off the line can make a real activation energy far lower, and a repulsive centre's field adds to it. Marcus's is (released − λ)²/4λ, for the mean relaxation energy λ, where the two are within twofold. A capture is inverted if it releases more than the final charge's relaxation energy. Light's energies are vertical ones, between the level and that band's edge. They're given where they lie in the gap and both charges keep the carrier on the defect, and don't show that it glows. A width is at half height, for a Gaussian. It takes one vibration along the line for all those in the cell, and so is narrower than they would give wherever soft and stiff ones both take part. A cross-section is for direct capture by many phonons alone, into one final structure, and is the coefficient over √(3kT/m), with the density-of-states mass. It leaves out capture through excited or hydrogen-like states, other vibrations, Auger capture and light, so a real one can be far larger. The carrier is taken to be in its band, though many oxides trap holes by themselves. A host's atom between the sites, with an empty site beside it, has sometimes just swung aside by about 1 Å, with its bonds whole. A small v is a vacancy.", "notes_with_values_in_HSE06_unless_they_name_another_method": ["In this host HSE06 traps a hole with no defect, about 0.11 eV from its band's edge. So a defect binds one only by as much as its level is deeper than that.", "Some of these results are doubtful; see the notes after them."], "band_gap_eV": {"HSE06": 5.72, "DD-r²SCAN": 6.58, "HISS": 6.58, "r²SCAN": 4.59}, "level_above_valence_band_eV": {"HSE06": 5.11, "DD-r²SCAN": 5.66, "HISS": 5.94, "r²SCAN": 4.26}, "distance_between_the_minima_u½Å": {"HSE06": 2.35, "DD-r²SCAN": 2.37, "HISS": 2.36, "r²SCAN": 2.22}, "longest_move_of_an_atom_Å": {"HSE06": 0.13, "DD-r²SCAN": 0.12, "HISS": 0.13, "r²SCAN": 0.12}, "part_of_each_relaxation_energy_from_ions_beyond_the_cell_eV": 0.28, "states": [{"charge": -4, "net_spin_μB": 1, "structure_in_HSE06": "One O lies between the sites, with 3 Hf at 2.04 to 2.32 Å and 5 O at 2.41 to 2.65 Å. One O lies between the sites, with 4 Hf at 2.11 to 2.25 Å and 5 O at 2.43 to 2.71 Å. One Re lies 0.55 Å from a 7-fold site of Hf, with 4 O at 2.01 to 2.17 Å and 2 Hf at 2.59 to 2.68 Å. A 3-fold site of O is empty, 4.04 Å from the O, 1.82 Å from the O and 1.60 Å from the Re. A 3-fold site of O is empty, 1.27 Å from the O, 1.20 Å from the O and 4.23 Å from the Re. The two empty sites are 2.79 Å apart.", "relaxation_energy_eV": {"HSE06": 0.82, "DD-r²SCAN": 0.85, "HISS": 0.88, "r²SCAN": 0.75}, "phonon_energy_meV": {"HSE06": 28, "DD-r²SCAN": 29, "HISS": 30, "r²SCAN": 28}, "Huang_Rhys_factor": {"HSE06": 22.0, "DD-r²SCAN": 23.0, "HISS": 24.0, "r²SCAN": 20.0}}, {"charge": -5, "net_spin_μB": 0, "structure_in_HSE06": "One O lies between the sites, with 3 Hf at 2.05 to 2.30 Å and 5 O at 2.41 to 2.64 Å. One O lies between the sites, with 4 Hf at 2.13 to 2.25 Å and 5 O at 2.41 to 2.70 Å. One Re lies 0.61 Å from a 7-fold site of Hf, with 4 O at 2.08 to 2.20 Å and 2 Hf at 2.55 to 2.58 Å. A 3-fold site of O is empty, 4.07 Å from the O, 1.84 Å from the O and 1.55 Å from the Re. A 3-fold site of O is empty, 1.30 Å from the O, 1.15 Å from the O and 4.16 Å from the Re. The two empty sites are 2.79 Å apart. Of the host's other atoms, these have drawn together: Hf–Hf from 3.91 to 3.24 Å.", "relaxation_energy_eV": {"HSE06": 0.77, "DD-r²SCAN": 0.8, "HISS": 0.84, "r²SCAN": 0.69}, "phonon_energy_meV": {"HSE06": 28, "DD-r²SCAN": 28, "HISS": 29, "r²SCAN": 27}, "Huang_Rhys_factor": {"HSE06": 21.0, "DD-r²SCAN": 22.0, "HISS": 22.0, "r²SCAN": 18.0}}], "electron_capture": {"reaction": "Re_Hf(-4) + e⁻ → Re_Hf(-5)", "centre": "repulsive", "energy_released_eV": {"HSE06": 0.61, "DD-r²SCAN": 0.92, "HISS": 0.64, "r²SCAN": 0.32}, "barrier_on_the_curves_eV": {"HSE06": 0.01, "DD-r²SCAN": 0.0, "HISS": 0.01, "r²SCAN": 0.05}, "Marcus's_barrier_eV": {"HSE06": 0.01, "DD-r²SCAN": 0.0, "HISS": 0.01, "r²SCAN": 0.05}, "emitted_light_eV": {"DD-r²SCAN": 0.11}, "absorbed_light_that_frees_the_carrier_eV": {"HSE06": 1.42, "DD-r²SCAN": 1.77, "HISS": 1.52, "r²SCAN": 1.07}, "doubts_on_the_cross_section": "A point charge overstates the repulsion of so heavy or weakly screened a carrier.", "direct_multiphonon_cross_section_at_300_K_cm²": {"HSE06": 9.5e-22, "DD-r²SCAN": 1.3e-21, "HISS": 7.7e-22, "r²SCAN": 1.8e-22}, "its_range_among_the_hybrids_in_decades": 0.2, "in_HSE06": {"coupling_eV_per_u½Å": 0.022, "coupling_taken_at": "Re_Hf(-5)", "Sommerfeld_factor_at_300_K": 1.7e-07, "coefficient_at_300_K_cm³_per_s": 8.9e-15, "cross_section_cm²": {"150 K": 1e-23, "450 K": 7.6e-21}, "its_activation_energy_near_300_K_eV": 0.15}}, "hole_capture": {"reaction": "Re_Hf(-5) + h⁺ → Re_Hf(-4)", "centre": "attractive", "energy_released_eV": {"HSE06": 5.11, "DD-r²SCAN": 5.66, "HISS": 5.94, "r²SCAN": 4.26}, "barrier_on_the_curves_eV": {"HSE06": "over 2.5", "DD-r²SCAN": "over 2.5", "HISS": "over 2.5", "r²SCAN": "over 2.5"}, "Marcus's_barrier_eV": {"HSE06": "over 2.5", "DD-r²SCAN": "over 2.5", "HISS": "over 2.5", "r²SCAN": "over 2.5"}, "emitted_light_eV": {"HSE06": 4.3, "DD-r²SCAN": 4.81, "HISS": 5.06, "r²SCAN": 3.52}, "its_width_at_0_K_eV": {"HSE06": 0.47, "DD-r²SCAN": 0.47, "HISS": 0.48, "r²SCAN": 0.45}, "absorbed_light_that_frees_the_carrier_eV": {"DD-r²SCAN": 6.47}, "doubts_on_the_cross_section": "In HSE06 the capture releases over three times its relaxation energy, where one vibration gives far too little, and other routes usually take over. The coupling along the line is very weak, as it is where symmetry forbids it, so other vibrations, or a band just past the edge, may carry the capture. An attractive centre often captures much faster through its hydrogen-like states.", "direct_multiphonon_cross_section_at_300_K_cm²": {"HSE06": "under 1e-24", "DD-r²SCAN": "under 1e-24", "HISS": "under 1e-24", "r²SCAN": "under 1e-24"}, "in_HSE06": {"coupling_eV_per_u½Å": 0.0006, "coupling_taken_at": "Re_Hf(-4)", "Sommerfeld_factor_at_300_K": 75.0}}, "agreement_between_methods": {"the_level_lies": {"in the gap's upper half": "HSE06, DD-r²SCAN, HISS and r²SCAN"}, "the_lower_barrier_on_the_curves_is": {"the electron's": "HSE06, DD-r²SCAN, HISS and r²SCAN"}, "the_electron's_capture_is": {"not inverted": "HSE06, HISS and r²SCAN", "inverted": "DD-r²SCAN"}, "the_hole's_capture_is": {"inverted": "HSE06, DD-r²SCAN, HISS and r²SCAN"}, "range_of_λ_among_the_hybrids_as_percent_of_its_mean": 8}, "atoms_in_HSE06": {"orbital_that_takes_the_carrier": "By Löwdin's projections at x = 0.5 and one k-point, which can make like atoms differ, it has 66% on Re1 (mostly d) and 6% on Hf1 (mostly d), and 2% on the half of the atoms that is furthest from the defect.", "bonds_and_near_distances_that_change_most_Å_from_-4_to_-5": ["Hf1–O9 2.599 → 2.743", "Hf1–O10 2.499 → 2.618", "Hf1–Re1 2.683 → 2.577", "Hf6–O5 2.154 → 2.085", "O5–Re1 2.131 → 2.195", "O3–Re1 2.014 → 2.077"], "columns": "atom | place at x = 0, in Å from the defect's middle | move to x = 1, in Å | moments at x = 0 and 1, in μB | Bader charges likewise", "nearest_atoms": ["O1 | -0.44 0.97 2.38 | 0.00 0.00 0.03 | 0.00 0.00 | -1.34 -1.35", "O2 | 0.39 -0.27 0.46 | -0.02 0.02 0.03 | 0.00 0.00 | -1.39 -1.39", "Re1 | -0.25 -0.83 -2.75 | -0.04 0.04 0.06 | 0.81 0.00 | 0.69 0.36", "Hf1 | 1.77 -1.24 -1.03 | -0.09 0.04 -0.04 | 0.00 0.00 | 2.50 2.39", "Hf2 | 1.37 1.40 1.54 | -0.01 -0.01 0.00 | 0.00 0.00 | 2.75 2.74", "Hf3 | -0.73 0.91 -0.89 | -0.03 0.03 0.01 | -0.03 0.00 | 2.37 2.29", "Hf4 | -1.10 -0.94 1.97 | 0.00 0.01 0.00 | 0.00 0.00 | 2.74 2.74", "O3 | 1.35 -2.04 -2.93 | 0.02 0.03 -0.05 | 0.05 0.00 | -1.30 -1.30", "O4 | 0.77 0.49 -3.96 | 0.01 0.00 -0.03 | 0.04 0.00 | -1.32 -1.32", "O5 | -2.13 0.09 -2.35 | -0.10 0.04 0.06 | 0.03 0.00 | -1.37 -1.37", "O6 | -1.41 -2.54 -2.08 | 0.00 -0.03 0.00 | 0.02 0.00 | -1.38 -1.38", "Hf5 | -1.54 1.11 4.42 | 0.00 0.00 0.00 | 0.00 0.00 | 2.76 2.75", "O7 | -0.63 -0.69 4.12 | 0.00 -0.01 0.01 | 0.00 0.00 | -1.35 -1.35", "O8 | -2.30 0.07 0.32 | -0.01 0.00 0.04 | 0.00 0.00 | -1.42 -1.42", "Hf6 | -2.96 -1.43 -1.07 | 0.04 0.01 -0.01 | 0.00 0.00 | 2.73 2.69", "O9 | 3.26 -2.54 0.66 | 0.03 -0.03 0.02 | 0.00 0.00 | -1.40 -1.40", "O10 | 3.65 -2.55 -2.02 | 0.04 -0.02 -0.02 | 0.00 0.00 | -1.42 -1.42"]}, "curves_in_HSE06": {"columns": "x | Q in u½Å | the cell's energy in eV above its own minimum, of Re_Hf(-4) | of Re_Hf(-5). Brackets mark a point that the curve leaves out, as one charge's electrons are changing their state there or before it, and a dash one that wasn't obtained.", "points": ["-2.27 | -5.33 | 2.587 | (4.106)", "-1.65 | -3.87 | 1.393 | (2.993)", "-1.07 | -2.52 | 0.596 | 1.952", "-0.51 | -1.21 | 0.138 | 1.082", "0.00 | 0.00 | 0.000 | 0.484", "0.25 | 0.59 | 0.033 | 0.275", "0.50 | 1.17 | 0.132 | 0.123", "0.75 | 1.76 | 0.299 | 0.031", "1.00 | 2.35 | 0.532 | 0.000", "1.53 | 3.59 | 1.252 | 0.144", "2.08 | 4.89 | 2.321 | 0.605", "2.64 | 6.19 | 3.735 | 1.404", "3.22 | 7.56 | 5.563 | 2.602"]}, "host_crystal": {"primitive_cell_Å": ["5.1136 0.0000 -0.0068", "0.0000 5.1816 0.0000", "-0.8647 0.0000 5.2237"], "supercell_matrix": [[-1, 2, -1], [1, 2, 1], [2, -1, -1]], "nearest_image_Å": 12.4, "means_over_directions_in_r²SCAN": {"optical_permittivity": 4.55, "static_permittivity": 17.6, "mean_longitudinal_optical_phonon_meV": 83}, "masses_of_one_band_and_valley_in_HSE06": {"electron": {"density_of_states": 1.6, "harmonic_mean": 1.3}, "hole": {"density_of_states": 3.1, "harmonic_mean": 2.7}}}, "notes_on_the_results": {"notes_with_values_in_HSE06_unless_they_name_another_method": ["In HSE06, DD-r²SCAN, HISS and r²SCAN the charge correction of Re_Hf(-5) is large or fits poorly, so the level is less sure."]}, "run_times": ["HSE06 relaxation and search for lower electronic states in our DFT code, 3 runs (144 atoms): 33 to 40 s each on one H100.", "HSE06 in our DFT code: both charges' relaxations, the points of both curves, and the searches for lower electronic states (144 atoms): 263 s on one H100.", "HSE06 relaxation of the perfect supercell, and band edges in the primitive cell, in our DFT code (144 atoms): 19 s on one H200.", "HSE06 electron–phonon couplings with the band edges in our DFT code (144 atoms): 179 s on one H100.", "DD-r²SCAN in our DFT code: both charges' relaxations, the points of both curves, and the searches for lower electronic states (144 atoms): 340 s on one H100.", "DD-r²SCAN relaxation of the perfect supercell, and band edges in the primitive cell, in our DFT code (144 atoms): 17 s on one H200.", "HISS in our DFT code: both charges' relaxations, the points of both curves, and the searches for lower electronic states (144 atoms): 336 s on one H100.", "HISS relaxation of the perfect supercell, and band edges in the primitive cell, in our DFT code (144 atoms): 49 s on one H200.", "r²SCAN in our DFT code: both charges' relaxations, the points of both curves, and the searches for lower electronic states (144 atoms): 1,565 s on 32 vCPUs (AMD EPYC 9755).", "r²SCAN relaxation of the perfect supercell, and band edges in the primitive cell, in our DFT code (144 atoms): 20 s on 32 vCPUs (AMD EPYC)."]}